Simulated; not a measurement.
{"pair": "H–Ni", "atomic_numbers": [1, 28], "series": ["Short-range repulsion between H and another atom", "Short-range repulsion between Ni and another atom"], "about": "The energy of two neutral atoms as they're pushed together, over that of the separate atoms in the same method. It sets how an ion scatters and slows in plasma etching, sputtering and implantation. Each value is that of the lowest electronic state found with the nuclei at rest. A real collision can be too fast to stay in that state, and can eject electrons, and in a solid the neighbours change the last few eV.", "method": "All-electron calculations in PySCF, spin-unrestricted, with scalar relativity (spin-free X2C), Gaussian nuclei, density fitting and no spin–orbit coupling. The basis is Dyall's uncontracted all-electron triple-zeta one, to which we added even-tempered diffuse functions, and d and f functions in its gaps. It has no counterpoise correction. Of the functionals, r²SCAN is the main one, and only ωB97M-V has a term for dispersion.", "search": "At each distance r²SCAN searched the spins and the numbers of filled σ, π, δ and φ orbitals, in the like double-zeta basis, with real orbitals and the symmetry C2v. It moved one electron at a time, tried the neighbouring distances' configurations and orbitals, and tried opposite spins on the two atoms. The other methods ranked up to twelve of its configurations within 2 eV of its lowest, in that basis. Its own lowest few and each of theirs were then run in the triple-zeta basis, where each method gives its lowest. They all start from r²SCAN's orbitals, so they can miss a state that it puts higher or lacks, as where Hartree–Fock would part the two spins further, or slide into another of the same symmetry. No solution's stability was tested, so one may be a saddle point, and too high. For each free atom, up to eight within 2 eV were run in every method. A d-block atom was also run from every high-spin filling of its s and d orbitals, and of their hybrids. Under about 100 eV, Hartree–Fock then made a like search of its own for the pair, and gives the lower of its two results. MP2 and CCSD(T) weren't run on that search's states.", "correlated_methods": "CCSD(T) is unrestricted MP2 in the triple-zeta basis, plus the difference between CCSD(T) and MP2 in the double-zeta one, without its highest empty orbitals. For the pair it's the lowest over the configurations that are lowest in r²SCAN, ωB97M-V or MP2. A run with an amplitude over 0.6 has broken down, and isn't counted, for the pair or for an atom. CCSD(T) also needs the same Hartree–Fock determinant in both bases. So under 100 eV it isn't given where a jump in the difference between their MP2 correlation energies suggests otherwise, as at about 0.2% of points. MP2 and CCSD(T) correlate all 29 electrons.", "formulas": "ZBL, Kr–C and Molière aren't calculations of this pair. They're the general screened Coulomb formulas that simulators of sputtering and implantation use, with the last two on Firsov's screening length, as in SDTrimSP's manual (Mutzke et al., report IPP 2019-02).", "numerical_checks": "A sample of 89 pairs was searched again, about twice as widely. Atoms with open d shells are the hardest to search, and there is one such atom in 39 of those pairs, and two in 14. Of the sample's 1845 distances, the second search was over 0.05 eV lower at 5 (at worst by 0.08 eV, for Mg–La at 2.2 Å, or 4% of its energy of 2.11 eV), and the first at 4 (at worst by 0.12 eV, for Br–Zr at 2 Å, or 7.1% of its energy of -1.67 eV). At 24 test geometries of 12 pairs, a much finer grid, exact integrals on the same density, and dropping fewer nearly dependent functions each moved r²SCAN's repulsion by at most 0.004 eV, and at most 0.7%.", "lab_check": "This sort of pair hasn't been checked against measurements, which we have only for pairs of noble gases. Pairs of noble gases missed our check against 26 curves of 14 pairs, which were fitted to the scattering of fast beams between 1954 and 1974, and mostly come from one review (Leonas, Sov. Phys. Usp. 15, 266 (1973)). At the middles of those curves, from 0.4 to 78 eV, r²SCAN's closest approach is off by a mean 5.4% (the mark was 5%, the signed mean is +3.7% and the worst 13%), CCSD(T)'s by 5.4% and the ZBL formula's by 9.7%. In its changes between pairs, of a mean 0.61 Å, r²SCAN is off by 21% (the mark was a third), with the right sign in 219 of the 222 over 0.1 Å.", "doubts": ["Some of these results are doubtful; see the notes after them."], "free_atoms_in_r²SCAN": {"H": {"spin": 1, "highest_filled_level_eV": -8.03}, "Ni": {"spin": 2, "highest_filled_level_eV": -5.02}}, "energies_eV": [{"distance_Å": 0.05, "r²SCAN": 5570.4, "LDA": 5569.7, "PBE0": 5570.3, "ωB97M-V": 5570.8, "Hartree–Fock": 5574.2, "MP2": 5569.5, "CCSD(T)": 5570.4, "ZBL": 5679.5, "Kr–C": 5768.0, "Molière": 5488.0}, {"distance_Å": 0.07, "r²SCAN": 3514.3, "LDA": 3513.6, "PBE0": 3514.2, "ωB97M-V": 3514.6, "Hartree–Fock": 3517.7, "MP2": 3513.3, "CCSD(T)": 3514.2, "ZBL": 3598.8, "Kr–C": 3655.1, "Molière": 3477.0}, {"distance_Å": 0.1, "r²SCAN": 2074.0, "LDA": 2073.1, "PBE0": 2073.8, "ωB97M-V": 2074.1, "Hartree–Fock": 2076.8, "MP2": 2072.9, "CCSD(T)": 2073.7, "ZBL": 2136.4, "Kr–C": 2165.9, "Molière": 2066.0}, {"distance_Å": 0.125, "r²SCAN": 1459.6, "LDA": 1458.5, "PBE0": 1459.4, "ωB97M-V": 1459.7, "Hartree–Fock": 1462.1, "MP2": 1458.5, "CCSD(T)": 1459.4, "ZBL": 1505.1, "Kr–C": 1523.9, "Molière": 1456.6}, {"distance_Å": 0.15, "r²SCAN": 1078.1, "LDA": 1076.9, "PBE0": 1077.9, "ωB97M-V": 1078.2, "Hartree–Fock": 1080.3, "MP2": 1077.1, "CCSD(T)": 1077.9, "ZBL": 1112.2, "Kr–C": 1125.8, "Molière": 1077.7}, {"distance_Å": 0.2, "r²SCAN": 636.7, "LDA": 635.5, "PBE0": 636.4, "ωB97M-V": 636.6, "Hartree–Fock": 638.4, "MP2": 635.8, "CCSD(T)": 636.4, "ZBL": 666.0, "Kr–C": 676.6, "Molière": 649.5}, {"distance_Å": 0.25, "r²SCAN": 396.8, "LDA": 396.0, "PBE0": 396.5, "ωB97M-V": 396.6, "Hartree–Fock": 398.2, "MP2": 396.1, "CCSD(T)": 396.4, "ZBL": 431.7, "Kr–C": 442.3, "Molière": 427.2}, {"distance_Å": 0.3, "r²SCAN": 255.7, "LDA": 255.2, "PBE0": 255.5, "ωB97M-V": 255.5, "Hartree–Fock": 257.0, "MP2": 255.1, "CCSD(T)": 255.3, "ZBL": 294.9, "Kr–C": 305.4, "Molière": 298.3}, {"distance_Å": 0.35, "r²SCAN": 169.6, "LDA": 169.2, "PBE0": 169.4, "ωB97M-V": 169.4, "Hartree–Fock": 170.9, "MP2": 169.1, "CCSD(T)": 169.2, "ZBL": 209.2, "Kr–C": 219.2, "Molière": 217.7}, {"distance_Å": 0.4, "r²SCAN": 115.5, "LDA": 115.2, "PBE0": 115.3, "ωB97M-V": 115.3, "Hartree–Fock": 116.9, "MP2": 115.1, "CCSD(T)": 115.1, "ZBL": 152.8, "Kr–C": 161.9, "Molière": 164.3}, {"distance_Å": 0.45, "r²SCAN": 80.53, "LDA": 80.21, "PBE0": 80.32, "ωB97M-V": 80.37, "Hartree–Fock": 82.03, "MP2": 80.14, "CCSD(T)": 80.14, "ZBL": 114.2, "Kr–C": 122.2, "Molière": 127.2}, {"distance_Å": 0.5, "r²SCAN": 57.3, "LDA": 56.88, "PBE0": 57.09, "ωB97M-V": 57.15, "Hartree–Fock": 58.97, "MP2": 56.92, "CCSD(T)": 56.93, "ZBL": 87.07, "Kr–C": 93.97, "Molière": 100.4}, {"distance_Å": 0.6, "r²SCAN": 30.16, "LDA": 29.61, "PBE0": 30.04, "ωB97M-V": 30.09, "Hartree–Fock": 32.31, "MP2": 29.79, "CCSD(T)": 29.92, "ZBL": 53.05, "Kr–C": 57.95, "Molière": 65.46}, {"distance_Å": 0.7, "r²SCAN": 16.03, "LDA": 15.41, "PBE0": 16.01, "ωB97M-V": 16.03, "Hartree–Fock": 18.66, "MP2": 15.62, "CCSD(T)": 15.93, "ZBL": 33.95, "Kr–C": 37.37, "Molière": 44.46}, {"distance_Å": 0.8, "r²SCAN": 8.014, "LDA": 7.382, "PBE0": 8.087, "ωB97M-V": 8.078, "Hartree–Fock": 11.04, "MP2": 7.871, "CCSD(T)": 8.03, "ZBL": 22.56, "Kr–C": 24.96, "Molière": 31.04}, {"distance_Å": 0.9, "r²SCAN": 3.249, "LDA": 2.624, "PBE0": 3.381, "ωB97M-V": 3.343, "Hartree–Fock": 6.516, "MP2": 3.368, "CCSD(T)": 3.331, "ZBL": 15.43, "Kr–C": 17.14, "Molière": 22.09}, {"distance_Å": 1.0, "r²SCAN": 0.383, "LDA": -0.229, "PBE0": 0.546, "ωB97M-V": 0.486, "Hartree–Fock": 3.757, "CCSD(T)": 0.511, "ZBL": 10.8, "Kr–C": 12.05, "Molière": 15.95}, {"distance_Å": 1.1, "r²SCAN": -1.312, "LDA": -1.911, "PBE0": -1.14, "ωB97M-V": -1.217, "Hartree–Fock": 1.931, "CCSD(T)": -0.952, "ZBL": 7.705, "Kr–C": 8.632, "Molière": 11.65}, {"distance_Å": 1.2, "r²SCAN": -2.267, "LDA": -2.855, "PBE0": -2.101, "ωB97M-V": -2.188, "Hartree–Fock": 0.625, "MP2": -1.703, "CCSD(T)": -1.758, "ZBL": 5.584, "Kr–C": 6.281, "Molière": 8.577}], "closest_approach": {"about": "The turning point of a head-on collision with that energy in the centre-of-mass frame, by interpolating each method's energies.", "values": [{"energy_eV": 1, "distance_Å": {"r²SCAN": 0.974, "LDA": 0.95, "PBE0": 0.98, "ωB97M-V": 0.978, "Hartree–Fock": 1.163, "MP2": 0.981, "CCSD(T)": 0.977, "ZBL": 1.811, "Kr–C": 1.853, "Molière": 1.96}, "formulas'_errors_in_%_of_r²SCAN's_distance": {"ZBL": 86.0, "Kr–C": 90.3, "Molière": 101.3}, "of_the_methods_but_Hartree–Fock": {"spread_in_%_of_r²SCAN's_distance": 3.2, "against_ZBL": "all stop the atoms closer together"}}, {"energy_eV": 3, "distance_Å": {"r²SCAN": 0.907, "LDA": 0.89, "PBE0": 0.911, "ωB97M-V": 0.91, "Hartree–Fock": 1.037, "MP2": 0.911, "CCSD(T)": 0.909, "ZBL": 1.406, "Kr–C": 1.449, "Molière": 1.561}, "formulas'_errors_in_%_of_r²SCAN's_distance": {"ZBL": 55.0, "Kr–C": 59.7, "Molière": 72.1}, "of_the_methods_but_Hartree–Fock": {"spread_in_%_of_r²SCAN's_distance": 2.3, "against_ZBL": "all stop the atoms closer together"}}, {"energy_eV": 10, "distance_Å": {"r²SCAN": 0.77, "LDA": 0.761, "PBE0": 0.771, "ωB97M-V": 0.771, "Hartree–Fock": 0.819, "MP2": 0.766, "CCSD(T)": 0.77, "ZBL": 1.022, "Kr–C": 1.055, "Molière": 1.149}, "formulas'_errors_in_%_of_r²SCAN's_distance": {"ZBL": 32.8, "Kr–C": 37.1, "Molière": 49.3}, "of_the_methods_but_Hartree–Fock": {"spread_in_%_of_r²SCAN's_distance": 1.2, "against_ZBL": "all stop the atoms closer together"}}, {"energy_eV": 30, "distance_Å": {"r²SCAN": 0.601, "LDA": 0.598, "PBE0": 0.6, "ωB97M-V": 0.6, "Hartree–Fock": 0.613, "MP2": 0.599, "CCSD(T)": 0.6, "ZBL": 0.729, "Kr–C": 0.753, "Molière": 0.81}, "formulas'_errors_in_%_of_r²SCAN's_distance": {"ZBL": 21.4, "Kr–C": 25.4, "Molière": 34.8}, "of_the_methods_but_Hartree–Fock": {"spread_in_%_of_r²SCAN's_distance": 0.5, "against_ZBL": "all stop the atoms closer together"}}, {"energy_eV": 100, "distance_Å": {"r²SCAN": 0.4196, "LDA": 0.4192, "PBE0": 0.4193, "ωB97M-V": 0.4194, "Hartree–Fock": 0.4216, "MP2": 0.4191, "CCSD(T)": 0.4191, "ZBL": 0.4741, "Kr–C": 0.4879, "Molière": 0.501}, "formulas'_errors_in_%_of_r²SCAN's_distance": {"ZBL": 13.0, "Kr–C": 16.3, "Molière": 19.4}, "of_the_methods_but_Hartree–Fock": {"spread_in_%_of_r²SCAN's_distance": 0.1, "against_ZBL": "all stop the atoms closer together"}}, {"energy_eV": 300, "distance_Å": {"r²SCAN": 0.2814, "LDA": 0.2812, "PBE0": 0.2813, "ωB97M-V": 0.2813, "Hartree–Fock": 0.2819, "MP2": 0.2812, "CCSD(T)": 0.2812, "ZBL": 0.2976, "Kr–C": 0.3026, "Molière": 0.2992}, "formulas'_errors_in_%_of_r²SCAN's_distance": {"ZBL": 5.8, "Kr–C": 7.5, "Molière": 6.3}, "of_the_methods_but_Hartree–Fock": {"spread_in_%_of_r²SCAN's_distance": 0.1, "against_ZBL": "all stop the atoms closer together"}}, {"energy_eV": 1000, "distance_Å": {"r²SCAN": 0.1566, "LDA": 0.1565, "PBE0": 0.1566, "ωB97M-V": 0.1566, "Hartree–Fock": 0.1568, "MP2": 0.1565, "CCSD(T)": 0.1566, "ZBL": 0.1596, "Kr–C": 0.1607, "Molière": 0.1567}, "formulas'_errors_in_%_of_r²SCAN's_distance": {"ZBL": 1.9, "Kr–C": 2.6, "Molière": 0.1}, "of_the_methods_but_Hartree–Fock": {"spread_in_%_of_r²SCAN's_distance": 0.1, "against_ZBL": "all stop the atoms closer together"}}, {"energy_eV": 3000, "distance_Å": {"r²SCAN": 0.0781, "LDA": 0.0781, "PBE0": 0.0781, "ωB97M-V": 0.0781, "Hartree–Fock": 0.0782, "MP2": 0.0781, "CCSD(T)": 0.0781, "ZBL": 0.0795, "Kr–C": 0.0804, "Molière": 0.0777}, "formulas'_errors_in_%_of_r²SCAN's_distance": {"ZBL": 1.8, "Kr–C": 2.9, "Molière": -0.6}, "of_the_methods_but_Hartree–Fock": {"spread_in_%_of_r²SCAN's_distance": 0.0, "against_ZBL": "all stop the atoms closer together"}}]}, "momentum_transfer_cross_section": {"about": "The classical scattering integral of 1 − cos θ over the impact area, at that energy in the centre-of-mass frame, by our own quadrature. A calculated curve counts only where it's positive, so the pair's attraction is left out. The nuclear stopping is the energy that the moving atom loses to one at rest, integrated over the impact area, and so is that area times half its loss in a head-on collision. It's for the elements' mean masses, and leaves out electronic stopping.", "values": [{"energy_eV": 100, "area_Å²": {"r²SCAN": 0.716, "LDA": 0.713, "PBE0": 0.714, "ωB97M-V": 0.714, "MP2": 0.712, "CCSD(T)": 0.713, "ZBL": 0.955, "Kr–C": 1.02, "Molière": 1.12}, "formulas'_errors_in_%_of_r²SCAN's_area": {"ZBL": 33.4, "Kr–C": 42.1, "Molière": 57.0}, "nuclear_stopping": {"H on Ni": {"energy_in_the_laboratory_eV": 102, "eV_Å²": {"r²SCAN": 2.42, "ZBL": 3.22}}, "Ni on H": {"energy_in_the_laboratory_eV": 5923, "eV_Å²": {"r²SCAN": 141.0, "ZBL": 188.0}}}}, {"energy_eV": 300, "area_Å²": {"r²SCAN": 0.342, "LDA": 0.341, "PBE0": 0.341, "ωB97M-V": 0.341, "MP2": 0.341, "CCSD(T)": 0.341, "ZBL": 0.405, "Kr–C": 0.424, "Molière": 0.432}, "formulas'_errors_in_%_of_r²SCAN's_area": {"ZBL": 18.5, "Kr–C": 24.2, "Molière": 26.3}, "nuclear_stopping": {"H on Ni": {"energy_in_the_laboratory_eV": 305, "eV_Å²": {"r²SCAN": 3.46, "ZBL": 4.1}}, "Ni on H": {"energy_in_the_laboratory_eV": 17768, "eV_Å²": {"r²SCAN": 202.0, "ZBL": 239.0}}}}, {"energy_eV": 1000, "area_Å²": {"r²SCAN": 0.124, "LDA": 0.123, "PBE0": 0.124, "ωB97M-V": 0.124, "MP2": 0.123, "CCSD(T)": 0.123, "ZBL": 0.132, "Kr–C": 0.135, "Molière": 0.13}, "formulas'_errors_in_%_of_r²SCAN's_area": {"ZBL": 6.6, "Kr–C": 9.1, "Molière": 5.4}, "nuclear_stopping": {"H on Ni": {"energy_in_the_laboratory_eV": 1017, "eV_Å²": {"r²SCAN": 4.17, "ZBL": 4.45}}, "Ni on H": {"energy_in_the_laboratory_eV": 59228, "eV_Å²": {"r²SCAN": 243.0, "ZBL": 259.0}}}}, {"energy_eV": 3000, "area_Å²": {"r²SCAN": 0.0368, "LDA": 0.0368, "PBE0": 0.0368, "ωB97M-V": 0.0368, "MP2": 0.0368, "CCSD(T)": 0.0368, "ZBL": 0.0383, "Kr–C": 0.039, "Molière": 0.0369}, "formulas'_errors_in_%_of_r²SCAN's_area": {"ZBL": 4.1, "Kr–C": 6.0, "Molière": 0.3}, "nuclear_stopping": {"H on Ni": {"energy_in_the_laboratory_eV": 3052, "eV_Å²": {"r²SCAN": 3.73, "ZBL": 3.88}}, "Ni on H": {"energy_in_the_laboratory_eV": 177683, "eV_Å²": {"r²SCAN": 217.0, "ZBL": 226.0}}}}]}, "electronic_states": {"about": "In r²SCAN. The screening is the energy as a share of the bare nuclei's repulsion. The spin is the excess of electrons with one spin over those with the other, or 2S. Where S² is well over S(S + 1), the determinant mixes several spin states, and its spin needn't be the true ground state's. Other methods' spins are given where their lowest configuration's differs. A dipole is positive if the second atom's end is. The next configuration's energy is over the lowest's, and is given only where one that was run lies within 1 eV. It has to differ in its numbers of σ, π, δ or φ electrons, or of doubly filled orbitals.", "values": [{"distance_Å": 0.05, "screening": 0.691, "electrons": "13 σ, 12 π, 4 δ", "spin": 1, "S²": 0.75, "highest_filled_level_eV": -4.73, "dipole_D": 0.35, "starts_tried": 7}, {"distance_Å": 0.07, "screening": 0.61, "electrons": "13 σ, 12 π, 4 δ", "spin": 1, "S²": 0.75, "highest_filled_level_eV": -4.49, "dipole_D": 0.42, "starts_tried": 13}, {"distance_Å": 0.1, "screening": 0.514, "electrons": "13 σ, 12 π, 4 δ", "spin": 1, "S²": 0.75, "highest_filled_level_eV": -4.1, "dipole_D": 0.42, "starts_tried": 13}, {"distance_Å": 0.125, "screening": 0.453, "electrons": "13 σ, 12 π, 4 δ", "spin": 1, "S²": 0.75, "highest_filled_level_eV": -3.81, "dipole_D": 0.42, "next_configuration_eV": 0.73, "starts_tried": 13}, {"distance_Å": 0.15, "screening": 0.401, "electrons": "13 σ, 12 π, 4 δ", "spin": 1, "S²": 0.75, "highest_filled_level_eV": -3.57, "dipole_D": 0.44, "next_configuration_eV": 0.46, "starts_tried": 13}, {"distance_Å": 0.2, "screening": 0.316, "electrons": "13 σ, 12 π, 4 δ", "spin": 1, "S²": 0.75, "highest_filled_level_eV": -3.29, "dipole_D": 0.51, "next_configuration_eV": 0.07, "starts_tried": 13}, {"distance_Å": 0.25, "screening": 0.246, "electrons": "14 σ, 12 π, 3 δ", "spin": 1, "S²": 0.75, "highest_filled_level_eV": -5.64, "dipole_D": 0.68, "next_configuration_eV": 0.13, "starts_tried": 13}, {"distance_Å": 0.3, "screening": 0.19, "electrons": "14 σ, 12 π, 3 δ", "spin": 1, "S²": 0.75, "highest_filled_level_eV": -5.68, "dipole_D": 0.76, "next_configuration_eV": 0.26, "starts_tried": 14}, {"distance_Å": 0.35, "screening": 0.147, "electrons": "14 σ, 12 π, 3 δ", "spin": 1, "S²": 0.75, "highest_filled_level_eV": -5.74, "dipole_D": 0.83, "next_configuration_eV": 0.36, "starts_tried": 14}, {"distance_Å": 0.4, "screening": 0.115, "electrons": "14 σ, 12 π, 3 δ", "spin": 1, "S²": 0.75, "highest_filled_level_eV": -5.79, "dipole_D": 0.91, "next_configuration_eV": 0.45, "starts_tried": 14}, {"distance_Å": 0.45, "screening": 0.0899, "electrons": "14 σ, 12 π, 3 δ", "spin": 1, "S²": 0.75, "highest_filled_level_eV": -5.84, "dipole_D": 0.99, "next_configuration_eV": 0.54, "starts_tried": 14}, {"distance_Å": 0.5, "screening": 0.0711, "electrons": "14 σ, 12 π, 3 δ", "spin": 1, "S²": 0.75, "highest_filled_level_eV": -5.87, "dipole_D": 1.06, "next_configuration_eV": 0.62, "starts_tried": 14}, {"distance_Å": 0.6, "screening": 0.0449, "electrons": "14 σ, 12 π, 3 δ", "spin": 1, "S²": 0.75, "highest_filled_level_eV": -5.86, "dipole_D": 1.2, "next_configuration_eV": 0.7, "starts_tried": 14}, {"distance_Å": 0.7, "screening": 0.0278, "electrons": "14 σ, 12 π, 3 δ", "spin": 1, "S²": 0.75, "highest_filled_level_eV": -5.78, "dipole_D": 1.32, "next_configuration_eV": 0.72, "starts_tried": 14}, {"distance_Å": 0.8, "screening": 0.0159, "electrons": "14 σ, 12 π, 3 δ", "spin": 1, "S²": 0.75, "highest_filled_level_eV": -5.65, "dipole_D": 1.43, "next_configuration_eV": 0.69, "starts_tried": 14}, {"distance_Å": 0.9, "screening": 0.00725, "electrons": "14 σ, 12 π, 3 δ", "spin": 1, "S²": 0.76, "highest_filled_level_eV": -5.49, "dipole_D": 1.55, "next_configuration_eV": 0.66, "starts_tried": 14}, {"distance_Å": 1.0, "screening": 0.000951, "electrons": "14 σ, 12 π, 3 δ", "spin": 1, "S²": 0.76, "highest_filled_level_eV": -5.33, "dipole_D": 1.65, "next_configuration_eV": 0.61, "starts_tried": 14}, {"distance_Å": 1.1, "screening": -0.00358, "electrons": "14 σ, 12 π, 3 δ", "spin": 1, "S²": 0.76, "highest_filled_level_eV": -5.18, "dipole_D": 1.75, "next_configuration_eV": 0.56, "starts_tried": 14}, {"distance_Å": 1.2, "screening": -0.00675, "electrons": "14 σ, 12 π, 3 δ", "spin": 1, "S²": 0.77, "highest_filled_level_eV": -5.04, "dipole_D": 1.84, "next_configuration_eV": 0.51, "starts_tried": 16}]}, "convergence_with_the_basis": [{"distance_Å": 0.07, "r²SCAN_eV": {"double_zeta": 3515.4, "triple_zeta": 3514.3, "quadruple_zeta": 3514.2}, "triple_over_quadruple_in_%": 0.0}, {"distance_Å": 0.3, "r²SCAN_eV": {"double_zeta": 256.4, "triple_zeta": 255.7, "quadruple_zeta": 255.6}, "triple_over_quadruple_in_%": 0.0}, {"distance_Å": 0.6, "r²SCAN_eV": {"double_zeta": 30.38, "triple_zeta": 30.16, "quadruple_zeta": 30.1}, "triple_over_quadruple_in_%": 0.2}, {"distance_Å": 0.9, "r²SCAN_eV": {"double_zeta": 3.32, "triple_zeta": 3.249, "quadruple_zeta": 3.23}, "triple_over_quadruple_in_%": 0.6}], "against_VASP": {"about": "How close VASP's PAW files can come. These are other runs than those above: r²SCAN without spin and with Fermi smearing of 0.3 eV, for the pair and its atoms, so that both codes treat spin and occupations alike. The values are free energies. VASP had its PBE-made files, a cubic box of 11 Å and the stated cutoff. Its error is against PySCF with all electrons, and includes those of its frozen cores, its overlapping spheres, its cutoff and its box, and that of PySCF's basis. The box's reached 3.5% in tests with Cs, at 3 eV. VASP's error is given as a percentage only where the all-electron repulsion is over 3 eV. A null is a run that didn't converge or finish, as VASP's may not where its spheres overlap far.", "values": [{"distance_Å": 0.35, "all_electrons_eV": 168.3, "VASP_eV": {"H and Ni at 400 eV": 159.7, "H and Ni_pv at 400 eV": 221.7, "H_h_GW and Ni_sv_GW at 900 eV": 232.3}, "error_in_%": {"H and Ni at 400 eV": -5.1, "H and Ni_pv at 400 eV": 31.7, "H_h_GW and Ni_sv_GW at 900 eV": 38.1}}, {"distance_Å": 0.4, "all_electrons_eV": 114.2, "VASP_eV": {"H and Ni at 400 eV": 117.5, "H and Ni_pv at 400 eV": 157.5, "H_h_GW and Ni_sv_GW at 900 eV": 162.4}, "error_in_%": {"H and Ni at 400 eV": 2.8, "H and Ni_pv at 400 eV": 37.9, "H_h_GW and Ni_sv_GW at 900 eV": 42.2}}, {"distance_Å": 0.45, "all_electrons_eV": 79.29, "VASP_eV": {"H and Ni at 400 eV": 86.84, "H and Ni_pv at 400 eV": 112.3, "H_h_GW and Ni_sv_GW at 900 eV": 113.7}, "error_in_%": {"H and Ni at 400 eV": 9.5, "H and Ni_pv at 400 eV": 41.6, "H_h_GW and Ni_sv_GW at 900 eV": 43.4}}, {"distance_Å": 0.5, "all_electrons_eV": 56.1, "VASP_eV": {"H and Ni at 400 eV": 64.3, "H and Ni_pv at 400 eV": 80.01, "H_h_GW and Ni_sv_GW at 900 eV": 79.45}, "error_in_%": {"H and Ni at 400 eV": 14.6, "H and Ni_pv at 400 eV": 42.6, "H_h_GW and Ni_sv_GW at 900 eV": 41.6}}, {"distance_Å": 0.6, "all_electrons_eV": 29.03, "VASP_eV": {"H and Ni at 400 eV": 34.92, "H and Ni_pv at 400 eV": 40.06, "H_h_GW and Ni_sv_GW at 900 eV": 38.33}, "error_in_%": {"H and Ni at 400 eV": 20.3, "H and Ni_pv at 400 eV": 38.0, "H_h_GW and Ni_sv_GW at 900 eV": 32.1}}, {"distance_Å": 0.7, "all_electrons_eV": 14.93, "VASP_eV": {"H and Ni at 400 eV": 18.2, "H and Ni_pv at 400 eV": 19.27, "H_h_GW and Ni_sv_GW at 900 eV": 17.94}, "error_in_%": {"H and Ni at 400 eV": 21.9, "H and Ni_pv at 400 eV": 29.1, "H_h_GW and Ni_sv_GW at 900 eV": 20.2}}, {"distance_Å": 0.8, "all_electrons_eV": 6.942, "VASP_eV": {"H and Ni at 400 eV": 8.53, "H and Ni_pv at 400 eV": 8.423, "H_h_GW and Ni_sv_GW at 900 eV": 7.7}, "error_in_%": {"H and Ni at 400 eV": 22.9, "H and Ni_pv at 400 eV": 21.3, "H_h_GW and Ni_sv_GW at 900 eV": 10.9}}, {"distance_Å": 0.9, "all_electrons_eV": 2.197, "VASP_eV": {"H and Ni at 400 eV": 2.908, "H and Ni_pv at 400 eV": 2.676, "H_h_GW and Ni_sv_GW at 900 eV": 2.341}}, {"distance_Å": 1.0, "all_electrons_eV": -0.653, "VASP_eV": {"H and Ni at 400 eV": -0.349, "H and Ni_pv at 400 eV": -0.479, "H_h_GW and Ni_sv_GW at 900 eV": -0.619}}, {"distance_Å": 1.1, "all_electrons_eV": -2.34, "VASP_eV": {"H and Ni at 400 eV": -2.201, "H and Ni_pv at 400 eV": -2.256, "H_h_GW and Ni_sv_GW at 900 eV": -2.313}}, {"distance_Å": 1.2, "all_electrons_eV": -3.294, "VASP_eV": {"H and Ni at 400 eV": -3.218, "H and Ni_pv at 400 eV": -3.244, "H_h_GW and Ni_sv_GW at 900 eV": -3.268}}, {"distance_Å": 1.3, "all_electrons_eV": -3.779, "VASP_eV": {"H and Ni at 400 eV": -3.729, "H and Ni_pv at 400 eV": -3.746, "H_h_GW and Ni_sv_GW at 900 eV": -3.756}}, {"distance_Å": 1.4, "all_electrons_eV": -3.966, "VASP_eV": {"H and Ni at 400 eV": -3.927, "H and Ni_pv at 400 eV": -3.94, "H_h_GW and Ni_sv_GW at 900 eV": -3.944}}]}, "notes_on_the_results": {"doubts": ["The free Ni atom was run several times, for different pairs, and ended in determinants within 0.001 eV of each other, which differ in how its open shell is filled. Their highest filled levels run from -5.02 to -4.99 eV, so that level is unsure by 0.6%.", "At 1.1, 1.2 Å a coupled-cluster amplitude is over 0.25, so one determinant describes the pair poorly, and MP2 and CCSD(T) are less sure there."]}, "run_times": ["a free atom's levels in PySCF, in r²SCAN and then Hartree–Fock, to choose its frozen core, 2 runs (1 atoms): 2 to 14 s each on 16 vCPUs (AMD EPYC).", "all-electron runs of a free atom in PySCF: a search of its configurations in r²SCAN, and then LDA, PBE0, ωB97M-V, Hartree–Fock, MP2 and CCSD(T), 2 runs (1 atoms): 9 to 200 s each on 16 vCPUs (AMD EPYC).", "all-electron runs of the pair at each distance in PySCF: a search of its configurations in r²SCAN, and then LDA, PBE0, ωB97M-V, Hartree–Fock, MP2 and CCSD(T) (2 atoms): 1,755 s on 16 vCPUs (AMD EPYC).", "a search of the pair's configurations, in all-electron Hartree–Fock in PySCF (2 atoms): 118 s on 16 vCPUs (AMD EPYC).", "all-electron runs of a free atom in PySCF, from each high-spin filling of its s and d orbitals: r²SCAN, LDA, PBE0, ωB97M-V, Hartree–Fock, MP2 and CCSD(T) (1 atoms): 283 s on 16 vCPUs (Intel Xeon).", "all-electron r²SCAN single points without spin in PySCF, of the pair and its atoms (2 atoms): 40 s on 16 vCPUs (AMD EPYC)."]}